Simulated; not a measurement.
{"subject": "Segregation of In to the coincidence interface of Ru(0001) with β-Si3N4(0001)", "series": ["Guests at the coincidence interface of Ru(0001) with β-Si3N4(0001), in which the guest changes", "In at the interfaces of Ru (hcp), in which the other material or the faces that meet changes"], "method": "Plane-wave PAW r²SCAN, at a cutoff of 510 eV, with no spin–orbit coupling, zero-point energy or entropy. The periodic cell has 318 sites and one guest for every 1.58 nm² of the interface, 13.5 Å from its images. Its size is fixed, and its second interface, whose atoms are held, is 12.5 Å away across the Ru. The learned potential PET-MAD proposed forms at the interface from 33 starts. r²SCAN relaxed 7 of those forms, mostly the likeliest to be lowest. The perfect crystal, in a cell of 96 sites, was searched likewise. The starts had the guest both on sites and in holes, and an atom that it replaces goes to the perfect crystal. A guest beside a vacancy wasn't tried, and a large one may lie lower there. Nor was it tried on the sites of the Si3N4 or inside that, where it may lie lower. Relaxations ran to 0.015 eV/Å, looser than the program's default, on 2 k-points with a Gaussian smearing of 0.25 eV. Each energy is a single point on 16 k-points, at a smearing of 0.15 eV, with a search for lower electronic states, extrapolated to no smearing. In those the program solves a few k-points and interpolates to the rest, which isn't its default, and the search's trials take a coarser mesh. The other cells' meshes are about as dense. The other methods are such single points on r²SCAN's lowest structures, scaled to their own volume of Ru: PBEsol (480 eV, lengths × 0.9954) and RPBE (480 eV, lengths × 1.0116). Neighbours are an element's atoms up to 1.25 times as far as its nearest. A segregation energy is a form's energy less that of the guest's lowest form in the perfect crystal, so a negative one means that the interface binds it. Whether the guest would dissolve or precipitate isn't tested.", "known_errors": "In our tests on 6 cases at interfaces, twice the area moved the lowest segregation energy by 0.04 eV on average (8% of the mean size, and at most 0.11 eV), and the change in the work of separation by 0.07 eV on average (8% of the mean size, and at most 0.18 eV). Harder searches on other potentials found a form over 0.05 eV lower, in the bulk or at the interface, in none of 20 random cases, and on the faces in 4 of 20. None of those tests had a compound wire or SiO2. ", "lab_check": "Too few measurements could be compared to pass or fail our segregation energies at interfaces. Against the only one, a loosely measured enthalpy at Al's interface with Al₂O₃, r²SCAN bound the guest too weakly, by 57% of the measured size.", "clean_interface": {"method": "r²SCAN", "surface_cells_of_wire_and_partner": [25, 3], "angle_between_their_shortest_lattice_vectors_deg": 30.0, "wire_strain_percent": 0, "partner_principal_strains_percent": [2.6, 2.6], "wire_thickness_A": 12.5, "partner_thickness_A": 12.0, "wire_atoms_in_a_full_layer": 25, "wire_atoms_added_at_the_interface": 0, "wires_outer_layers": [{"atoms": 25, "spacing_from_the_partners_first_layer_A": 2.01}], "pairs_across_the_interface": {"Ru-N": {"shortest_A": 2.09, "within_2.6_A": {"pairs_per_nm2": 11.4, "mean_A": 2.26}}, "Ru-Si": {"shortest_A": 2.3, "within_3.08_A": {"pairs_per_nm2": 17.1, "mean_A": 2.69}}}, "work_of_separation_J_m2": 2.63, "work_of_parting_one_layer_within_the_wire_J_m2": 5.14, "found_by": "learned potentials' searches over translations and the number of the wire's atoms, with the lowest forms relaxed in r²SCAN. The orientation and termination were chosen, and the interface was kept sharp."}, "in_the_perfect_crystal": [{"form": "in place of Ru", "r²SCAN": {"site_without_the_guest": {"neighbours": "12 Ru at a mean 2.67 Å", "Voronoi_volume_A3": 13.5}, "guest_to_neighbours_A": {"Ru": [2.72, 2.72, 2.72, 2.72, 2.72, 2.72, 2.76, 2.76, 2.76, 2.76, 2.76, 2.77]}, "guest_Voronoi_volume_A3": 14.6, "largest_move_of_the_host_A": 0.08, "guest_Bader_charge_e": 0.59, "guest_Hirshfeld_moment_muB": 0.0}, "PBEsol": {"guest_Hirshfeld_moment_muB": 0.0}, "RPBE": {"guest_Hirshfeld_moment_muB": 0.0}}], "at_the_interface": [{"form": "in place of Ru, 1.0 Å from the plane", "such_places_per_nm2": 0.63, "r²SCAN": {"site_without_the_guest": {"neighbours": "9 Ru at a mean 2.62 Å and 4 N at a mean 3.22 Å", "Voronoi_volume_A3": 15.0}, "guest_off_that_site_A": 0.5, "guest_to_neighbours_A": {"Ru": [2.69, 2.7, 2.7, 2.78, 2.79, 2.79, 2.98, 2.98, 2.99], "N": [2.72, 2.96, 2.97, 2.97], "Si": [3.38, 3.38, 3.39, 4.02, 4.02, 4.03]}, "guest_Voronoi_volume_A3": 16.2, "largest_move_of_the_host_A": 0.07, "guest_Bader_charge_e": 0.75, "guest_Hirshfeld_moment_muB": 0.0, "segregation_energy_eV": -1.59}, "PBEsol": {"guest_Hirshfeld_moment_muB": 0.0}, "RPBE": {"guest_Hirshfeld_moment_muB": 0.0}}, {"form": "in place of Ru, 1.0 Å from the plane (the roomiest site)", "such_places_per_nm2": 1.89, "r²SCAN": {"site_without_the_guest": {"neighbours": "9 Ru at a mean 2.66 Å, 4 N at a mean 3.35 Å and 2 Si at a mean 3.29 Å", "Voronoi_volume_A3": 15.1}, "guest_to_neighbours_A": {"Ru": [2.68, 2.71, 2.76, 2.78, 2.8, 2.82, 2.83, 2.86, 2.86], "N": [2.92, 2.99, 3.38, 3.46], "Si": [2.95, 3.34]}, "guest_Voronoi_volume_A3": 16.3, "largest_move_of_the_host_A": 0.12, "guest_Bader_charge_e": 0.67, "guest_Hirshfeld_moment_muB": 0.0, "segregation_energy_eV": -1.43}}, {"form": "in place of Ru, 1.0 Å from the plane", "such_places_per_nm2": 1.89, "r²SCAN": {"site_without_the_guest": {"neighbours": "1 N at a mean 2.15 Å and 9 Ru at a mean 2.68 Å", "Voronoi_volume_A3": 14.2}, "guest_off_that_site_A": 0.45, "guest_to_neighbours_A": {"N": [2.18], "Ru": [2.71, 2.72, 2.74, 2.8, 2.8, 2.88, 2.95, 3.01, 3.04]}, "guest_Voronoi_volume_A3": 16.2, "largest_move_of_the_host_A": 0.23, "guest_Bader_charge_e": 0.81, "guest_Hirshfeld_moment_muB": 0.0, "segregation_energy_eV": -1.33}}, {"form": "in place of Ru, 1.0 Å from the plane", "such_places_per_nm2": 1.89, "r²SCAN": {"site_without_the_guest": {"neighbours": "1 N at a mean 2.49 Å, 9 Ru at a mean 2.68 Å and 1 Si at a mean 2.62 Å", "Voronoi_volume_A3": 14.9}, "guest_to_neighbours_A": {"N": [2.63, 3.22], "Ru": [2.67, 2.71, 2.71, 2.74, 2.83, 2.86, 2.86, 2.87, 2.88], "Si": [2.73]}, "guest_Voronoi_volume_A3": 16.9, "largest_move_of_the_host_A": 0.24, "guest_Bader_charge_e": 0.67, "guest_Hirshfeld_moment_muB": 0.0, "segregation_energy_eV": -1.05}}, {"form": "in place of Ru, 0.9 Å from the plane", "such_places_per_nm2": 1.89, "r²SCAN": {"site_without_the_guest": {"neighbours": "1 N at a mean 2.19 Å and 9 Ru at a mean 2.68 Å", "Voronoi_volume_A3": 14.1}, "guest_to_neighbours_A": {"N": [2.23], "Ru": [2.74, 2.75, 2.77, 2.77, 2.78, 2.85, 2.86, 2.9, 2.92], "Si": [3.03, 3.08, 3.27]}, "guest_Voronoi_volume_A3": 16.1, "largest_move_of_the_host_A": 0.22, "guest_Bader_charge_e": 0.79, "guest_Hirshfeld_moment_muB": 0.0, "segregation_energy_eV": -0.96}}, {"form": "in place of Ru, 0.9 Å from the plane", "such_places_per_nm2": 1.89, "r²SCAN": {"site_without_the_guest": {"neighbours": "2 N at a mean 2.61 Å, 2 Si at a mean 2.66 Å and 9 Ru at a mean 2.70 Å", "Voronoi_volume_A3": 13.4}, "guest_to_neighbours_A": {"N": [2.56, 2.85], "Ru": [2.66, 2.67, 2.69, 2.73, 2.75, 2.78, 2.8, 2.85, 2.91], "Si": [2.68, 2.92]}, "guest_Voronoi_volume_A3": 14.9, "largest_move_of_the_host_A": 0.19, "guest_Bader_charge_e": 0.69, "guest_Hirshfeld_moment_muB": 0.0}}, {"form": "in place of Ru, 1.0 Å from the plane (the tightest site)", "such_places_per_nm2": 1.89, "r²SCAN": {"site_without_the_guest": {"neighbours": "1 N at a mean 2.09 Å, 1 Si at a mean 2.44 Å and 9 Ru at a mean 2.68 Å", "Voronoi_volume_A3": 12.8}, "guest_to_neighbours_A": {"N": [2.15], "Si": [2.58], "Ru": [2.67, 2.7, 2.7, 2.71, 2.77, 2.82, 2.85, 2.88, 2.93]}, "guest_Voronoi_volume_A3": 14.4, "largest_move_of_the_host_A": 0.25, "guest_Bader_charge_e": 0.78, "guest_Hirshfeld_moment_muB": 0.0}}], "lowest_form": {"segregation_energy_eV": {"r²SCAN": -1.59, "PBEsol": -1.69, "RPBE": -1.54}, "agreement": "The methods agree on the sign. In r²SCAN, PBEsol and RPBE the interface binds the guest. They span 0.15 eV, or 9% of the largest."}, "cohesion": {"method": "The cell is parted between its two materials by 13 Å of vacuum, with a dipole correction, and relaxed. The change in the work of separation is the guest's energy on the faces less that in its lowest form at the interface (Rice and Wang's measure), so a positive one strengthens it and a negative one embrittles it. This is ideal brittle parting, with no plasticity, and it matters only as far as the guest gathers there. r²SCAN relaxed 5 of the potential's forms on the faces. The two materials stay joined at the cell's second interface.", "lab_check": "This sort missed its lab check, of the sign of a guest's effect on adhesion. With the guest in the lowest form that counted on either face, r²SCAN (in some cases r²SCAN+rVV10) had the right sign in 12 of 13 cases where it lowers a measured adhesion, and in 6 of 11 where it raises one (3 of 11 before we found values on oxides' faces unsound, and stopped counting them). With the guest kept on the wire's face those were 9 of 13 and 9 of 11. Most of the measurements are loose, and a bare face can be far more reactive than a real one.", "doubts": ["Some of these results are doubtful; see the notes after them."], "with_the_guest_on_the_face_of_the_wire": {"form": "in place of Ru, 0.6 Å beyond the outermost plane of the face of Ru", "r²SCAN": {"site_without_the_guest": {"neighbours": "9 Ru at a mean 2.66 Å"}, "guest_off_that_site_A": 0.57, "guest_to_neighbours_A": {"Ru": [2.83, 2.83, 2.83, 2.83, 2.84, 2.84, 3.05, 3.05, 3.05]}, "largest_move_of_the_host_A": 0.09, "guest_Bader_charge_e": 0.39, "guest_Hirshfeld_moment_muB": 0.0, "change_in_work_function_eV": -0.04, "segregation_energy_eV": -2.66}, "PBEsol": {"guest_Hirshfeld_moment_muB": 0.0}, "RPBE": {"guest_Hirshfeld_moment_muB": 0.0}, "change_in_work_of_separation_eV_per_guest": {"r²SCAN": -1.08, "PBEsol": -1.01, "RPBE": -0.98}, "at_this_coverage": {"r²SCAN": {"J_m2": -0.11, "percent_of_the_clean_work": -4.2}}, "agreement": "The methods agree on the sign. In r²SCAN, PBEsol and RPBE it lowers the work of separation of the interface. They span 0.10 eV, or 9% of the largest."}, "with_the_guest_on_the_face_of_the_other_material": {"form": "added, 1.3 Å beyond the outermost plane of the face of Si3N4", "r²SCAN": {"guest_to_neighbours_A": {"N": [2.59, 2.61, 3.23], "Si": [2.8, 3.15]}, "largest_move_of_the_host_A": 0.32, "guest_Bader_charge_e": 0.64, "guest_Hirshfeld_moment_muB": 0.42, "change_in_work_function_eV": -0.18, "segregation_energy_eV": -1.48}, "PBEsol": {"guest_Hirshfeld_moment_muB": 0.41}, "RPBE": {"guest_Hirshfeld_moment_muB": 0.39}, "change_in_work_of_separation_eV_per_guest": {"r²SCAN": 0.11, "PBEsol": 0.28, "RPBE": -0.01}, "at_this_coverage": {"r²SCAN": {"J_m2": 0.01, "percent_of_the_clean_work": 0.4}}, "agreement": "In r²SCAN and PBEsol it raises the work of this parting, which isn't the easiest. In RPBE the value is within 0.05 eV of zero. They span 0.29 eV, or 104% of the largest."}, "notes_on_the_results": {"doubts": ["In r²SCAN, on the faces, the final single point has forces of up to 0.29 eV/Å, so the form may lie somewhat lower.", "So its faces are metastable, and the value of a guest that disturbs them is unsure by up to about 0.7 eV.", "The bare Si3N4 is rough and soft. "]}}, "structure": {"about": "The lowest form at the interface, relaxed in r²SCAN, in Å, from the guest outwards. The interface is normal to z.", "cell": [[13.522, 0.0, 0.0], [-6.761, 11.71, 0.0], [0.0, 0.0, 24.551]], "atoms": "In 0.00 0.00 0.00; Ru -2.66 0.00 -0.41; Ru 1.31 2.32 -0.42; Ru 1.34 -2.30 -0.42; N -0.01 0.00 2.72; Ru 2.75 0.09 -0.40; Ru -1.30 -2.43 -0.40; Ru -1.46 2.35 -0.40; N 2.30 1.11 1.50; N -2.12 1.43 1.50; N -0.19 -2.55 1.50; Ru 1.36 -0.76 -2.55; Ru -1.34 -0.80 -2.54; Ru -0.03 1.56 -2.55; Si 1.76 0.21 2.88; Si -1.07 1.42 2.88; Si -0.70 -1.63 2.88; Si 0.60 3.65 1.58; Si 2.85 -2.36 1.58; Si -3.47 -1.30 1.58; Ru 2.68 1.54 -2.59; Ru -0.01 -3.09 -2.59; Ru -2.68 1.56 -2.59; N 2.41 -1.42 2.98; N 0.02 2.80 2.98; N -2.44 -1.38 2.98; Si 3.38 2.48 1.54; Si 0.45 -4.17 1.54; Si -3.85 1.69 1.54; Ru 0.00 0.00 -4.68; Ru 4.17 -2.26 -0.47; Ru -0.13 4.75 -0.47; Ru -4.05 -2.48 -0.47; Ru 0.00 -4.73 -0.64; Ru 4.10 2.37 -0.64; Ru -4.10 2.37 -0.64; Ru 2.72 -3.06 -2.55; Ru 1.28 3.88 -2.55; Ru -4.01 -0.83 -2.54; Ru 4.07 -0.75 -2.52; Ru -2.69 -3.16 -2.51; Ru -1.39 3.91 -2.52; N 2.38 3.98 1.60; N 2.25 -4.05 1.60; N -4.64 0.07 1.60; N 2.25 1.03 4.36; N -2.03 1.44 4.36; N -0.24 -2.48 4.36; Ru 2.64 4.56 -0.53; Ru 2.63 -4.57 -0.53; Ru -5.27 0.01 -0.53; Ru 1.35 -2.33 -4.67; Ru -2.70 -0.01 -4.67; Ru 1.34 2.34 -4.67; Ru 2.70 0.00 -4.68; Ru -1.36 -2.34 -4.68; Ru -1.35 2.35 -4.68; Ru 5.40 0.10 -0.42; Ru -2.62 -4.73 -0.43; Ru -2.79 4.63 -0.43; N 4.56 -2.52 1.57; N -0.10 5.21 1.57; N -4.47 -2.70 1.57; N -0.01 0.00 5.76; Si 0.49 3.71 4.40; Si 2.96 -2.29 4.40; Si -3.47 -1.43 4.39; N 4.30 2.49 3.00; N 0.00 -4.98 3.00; N -4.32 2.48 3.00; Si 3.28 2.48 4.40; Si 0.50 -4.09 4.40; Si -3.80 1.60 4.40; Si 1.75 0.18 5.79; Si -1.05 1.43 5.79; Si -0.72 -1.62 5.79; Ru 4.07 3.92 -2.61; Ru 1.36 -5.48 -2.61; Ru -5.43 1.56 -2.61; Ru 5.47 1.55 -2.60; Ru -1.39 -5.51 -2.60; Ru -4.08 3.96 -2.60; N 2.24 3.91 4.36; N 2.26 -3.91 4.36; N -4.52 -0.01 4.36; N 2.48 -1.42 5.83; N -0.02 2.86 5.83; N -2.48 -1.45 5.83; Si 3.04 5.63 1.55; Si 3.35 -5.46 1.55; Si -6.41 -0.18 1.55; Ru 4.06 -2.32 -4.66; Ru -4.04 -2.35 -4.66; Ru -0.02 4.68 -4.66; Ru 4.06 2.34 -4.67; Ru -0.01 -4.68 -4.67; Ru -4.06 2.35 -4.67; N -4.42 4.86 1.48; Ru 5.41 -3.11 -2.54; Si 5.66 -2.52 2.88; N 4.71 -2.48 4.36; N -0.22 5.33 4.36; N -4.51 -2.85 4.36; Ru 1.36 -0.79 -6.83; Ru -0.01 1.57 -6.83; Ru -1.37 -0.79 -6.83; Si -5.02 4.07 2.89; Ru -6.74 2.28 -0.44; Ru 2.71 -4.67 -4.68; Ru 2.69 4.69 -4.68; Ru -5.40 -0.01 -4.68; Ru 5.42 0.00 -4.69; Ru -2.71 -4.69 -4.69; Ru -2.71 4.69 -4.69; Ru 5.44 -4.64 -0.49; Ru -5.37 4.73 -0.44; Ru 6.78 -2.40 -0.49; Ru 4.06 -5.46 -2.54; Ru 6.76 -0.79 -2.54; N 6.67 -1.07 2.95; N -7.12 1.39 1.48; Ru 2.70 1.56 -6.83; Ru -0.01 -3.13 -6.83; Ru -2.71 1.56 -6.83; N 4.34 -5.39 2.95; N 4.27 2.46 5.83; N -0.02 -4.94 5.83; N -4.28 2.48 5.83; Si 2.97 5.53 4.36; N 2.26 1.03 7.23; Si 3.30 -5.34 4.37; N -0.24 -2.48 7.23; N -2.04 1.44 7.23; Si -6.29 -0.19 4.36; N -4.50 4.94 4.34; Ru 2.70 -3.14 -6.82; Ru 1.35 3.91 -6.82; Ru 4.05 -0.78 -6.83; Ru -4.07 -0.78 -6.82; Ru -1.36 3.90 -6.83; Ru -2.71 -3.12 -6.83; Si 2.96 -2.29 7.28; Si 0.49 3.71 7.28; Si -3.47 -1.43 7.28; Ru -6.76 3.90 -2.51; N 6.75 -3.90 2.80; N -6.77 3.90 2.83; Si 3.29 2.47 7.27; Si 0.49 -4.09 7.27; N -7.00 1.42 4.34; Si -3.80 1.61 7.27; Si -7.50 2.30 2.89; Si 5.71 -2.48 5.79; Ru 5.40 -4.68 -4.67; Ru 6.76 -2.34 -4.67; N 2.25 3.90 7.28; N 2.25 -3.90 7.28; N -4.51 0.00 7.28; Ru -6.76 2.36 -4.71; Ru -5.43 4.68 -4.71; Si -5.01 4.09 5.78; N -0.01 0.00 8.69; Si 6.10 -5.55 2.87; Si 1.75 0.19 8.67; Si -1.05 1.43 8.67; Si -0.72 -1.62 8.67; Ru 4.05 3.92 -6.84; Ru 1.36 -5.47 -6.84; Ru -5.42 1.55 -6.83; Ru 5.41 1.55 -6.85; Ru -1.37 -5.47 -6.85; Ru -4.06 3.91 -6.85; Ru 0.00 0.00 -8.93; N 6.74 -1.04 5.80; N 4.72 -2.45 7.23; N -0.25 5.32 7.23; N 4.28 -5.35 5.80; N -4.49 -2.87 7.23; Ru 6.74 -5.47 -2.54; Ru 8.12 -3.13 -2.54; N 2.48 -1.42 8.72; N -0.02 2.86 8.72; N -2.48 -1.44 8.72; Ru 5.39 -3.13 -6.82; Ru 8.05 -4.67 -0.49; Ru 1.40 2.36 -8.95; Ru 1.34 -2.40 -8.95; Ru -2.75 0.04 -8.95; Ru 2.71 0.02 -8.98; Ru -1.38 2.34 -8.98; Ru -1.34 -2.37 -8.98; Ru -8.18 4.70 -0.44; Si 2.96 5.52 7.24; Si 3.29 -5.33 7.24; Si -6.27 -0.19 7.24; Ru 4.03 -5.47 -6.83; Ru 6.76 -0.76 -6.83; Si 8.51 -3.65 2.87; N 6.75 -3.91 5.78; N -6.77 3.90 5.77; Si -7.48 2.29 5.78; N -4.50 4.94 7.22; Si -7.79 5.33 2.89; N 4.28 2.47 8.72; N -0.01 -4.95 8.72; N -4.29 2.48 8.72; Si 6.04 -5.52 5.79; Ru 4.05 2.36 -8.91; Ru 0.02 -4.69 -8.91; Ru -4.08 2.33 -8.91; Ru 4.03 -2.34 -8.97; Ru 0.00 4.66 -8.97; Ru -4.04 -2.33 -8.97; N -7.00 1.42 7.22; N 2.27 1.09 10.07; N -0.20 -2.52 10.07; N -2.09 1.42 10.07; Ru -6.77 3.90 -6.85; N -8.77 5.46 1.48; Ru 8.11 -4.69 -4.67; Ru -8.10 4.67 -4.71; Ru 5.39 -0.02 -8.99; Ru -2.69 4.68 -8.99; Ru -2.72 -4.67 -8.99; Ru 2.70 -4.71 -9.02; Ru 2.73 4.70 -9.02; Ru -5.44 0.02 -9.02; Si 5.72 -2.47 8.66; Si -5.01 4.09 8.65; Si 2.96 -2.26 10.20; Si 0.46 3.70 10.20; Si -3.44 -1.44 10.20; Si 8.51 -3.71 5.79; Si 3.30 2.49 10.19; Si 0.50 -4.12 10.19; Si -3.82 1.62 10.19; N 9.25 -5.25 2.95; N 4.27 -5.33 8.67; N 6.76 -1.04 8.67; Ru 1.32 -0.86 -10.93; Ru 0.07 1.57 -10.93; Ru -1.41 -0.72 -10.93; Ru 8.11 -3.11 -6.82; Ru 6.76 -5.48 -6.82; Si -7.81 5.33 5.78; N -8.80 5.34 4.34; N 2.23 3.88 10.26; N 2.24 -3.88 10.26; N -4.49 -0.01 10.26; Ru 9.46 -5.46 -2.54; N 4.69 -2.47 10.07; N -0.21 5.30 10.07; N -4.50 -2.84 10.07; Ru 6.74 -2.32 -8.89; Ru 5.40 -4.71 -8.89; N -0.01 0.00 11.46; Ru -5.37 4.70 -9.00; Ru -6.77 2.30 -9.00; Ru 2.70 1.54 -11.11; Ru -0.02 -3.12 -11.11; Ru -2.70 1.57 -11.11; Si -7.48 2.29 8.65; N -6.77 3.90 8.67; Si 1.82 0.30 11.53; Si -1.18 1.43 11.53; Si -0.66 -1.73 11.53; N 6.75 -3.91 8.69; Ru 1.37 3.90 -11.02; Ru 2.69 -3.14 -11.02; Ru -4.07 -0.76 -11.02; Ru 3.96 -0.84 -11.09; Ru -1.26 3.85 -11.09; Ru -2.72 -3.02 -11.09; Si 2.94 5.49 10.13; Si 3.28 -5.30 10.13; Si -6.24 -0.20 10.13; Si 6.03 -5.52 8.66; N 2.62 -1.28 11.62; N -0.22 2.91 11.62; N -2.42 -1.64 11.62; N -4.52 4.99 10.05; N 9.25 -5.32 5.80; N -6.95 1.41 10.05; Ru 5.33 1.50 -11.05; Ru -3.97 3.87 -11.05; Ru -1.37 -5.37 -11.05; Ru 4.06 3.87 -11.13; Ru 1.31 -5.45 -11.13; Ru -5.39 1.58 -11.13; Ru 5.36 -3.12 -10.91; N -8.80 5.35 7.22; N 4.35 2.52 11.63; N 0.00 -5.03 11.63; N -4.37 2.51 11.63; Si 8.52 -3.72 8.66; Si -7.80 5.33 8.65; Ru 9.48 -5.48 -6.83; Ru 8.14 -4.68 -8.89; Ru 6.74 -0.80 -11.07; Ru 4.07 -5.47 -11.07; Ru -8.15 4.71 -9.00; Si 5.71 -2.44 11.46; Si -5.02 4.17 11.48; N 6.72 -1.07 11.45; N 4.32 -5.35 11.45; Ru -6.77 3.90 -10.96; N 9.23 -5.34 8.67; Si -7.40 2.25 11.48; N -6.77 3.90 11.43; N 6.75 -3.90 11.46; Ru 8.13 -3.09 -10.91; Ru 6.78 -5.51 -10.91; Si 6.00 -5.54 11.46; N -8.83 5.31 10.05; Si 8.55 -3.74 11.46; Si -7.88 5.28 11.48; Ru 9.45 -5.45 -11.07; N 9.23 -5.29 11.45"}, "run_times": ["relaxations with the learned potential PET-MAD, which propose the guest's sites, 3 runs (96 to 318 atoms): 186 to 916 s each on 16 vCPUs (AMD EPYC).", "r²SCAN relaxation, 4 runs (96 to 97 atoms): 80 to 783 s each on 8 vCPUs (AMD EPYC, AMD EPYC 9755, Intel Xeon).", "r²SCAN single point, with a search for lower electronic states, in the DFT code, 2 runs (96 atoms): 664 to 1,049 s each on 8 vCPUs (AMD EPYC).", "PBEsol stresses of the perfect crystal, for its lattice, in the DFT code (2 atoms): 13 s on 16 vCPUs (AMD EPYC).", "PBEsol single point, with a search for lower electronic states, in the DFT code, 2 runs (96 atoms): 543 to 578 s each on 8 vCPUs (AMD EPYC).", "RPBE stresses of the perfect crystal, for its lattice, in the DFT code (2 atoms): 13 s on 16 vCPUs (AMD EPYC).", "RPBE single point, with a search for lower electronic states, in the DFT code, 2 runs (96 atoms): 551 to 588 s each on 8 vCPUs (AMD EPYC).", "r²SCAN relaxation, 9 runs (318 atoms): 380 to 724 s each on 16 vCPUs (AMD EPYC, Intel Xeon, Intel Xeon 6975P-C).", "r²SCAN single point, with a search for lower electronic states, in the DFT code, 2 runs (318 atoms): 98 to 161 s each on one H200.", "r²SCAN single point, with a search for lower electronic states, in the DFT code, 7 runs (318 atoms): 1,551 to 4,983 s each on 32 vCPUs (AMD EPYC, Intel Xeon).", "PBEsol single point, with a search for lower electronic states, in the DFT code, 4 runs (318 to 319 atoms): 55 to 89 s each on one H100.", "PBEsol single point, with a search for lower electronic states, in the DFT code, 2 runs (318 atoms): 62 to 79 s each on one H200.", "RPBE single point, with a search for lower electronic states, in the DFT code, 4 runs (318 to 319 atoms): 59 to 108 s each on one H100.", "RPBE single point, with a search for lower electronic states, in the DFT code, 2 runs (318 atoms): 68 to 84 s each on one H200.", "r²SCAN relaxation (318 atoms): 30 s on one H200.", "r²SCAN relaxation, 3 runs (318 to 319 atoms): 460 to 1,335 s each on 32 vCPUs (Intel Xeon 6975P-C, Intel Xeon Platinum 8488C).", "r²SCAN relaxation, 3 runs (318 to 319 atoms): 27 to 54 s each on one H100.", "r²SCAN single point, with a search for lower electronic states, in the DFT code, 3 runs (318 to 319 atoms): 160 to 367 s each on one H100."]}